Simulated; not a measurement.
{"formula": "ThS3", "space_group": "P2_1/m", "property": "effective masses", "method": {"name": "r²SCAN+rVV10 without spin–orbit coupling or phonons, as the bare bands' conductivity masses, averaged over each edge's carriers at 300 K", "program": "The DFT code and BoltzTraP2 26.3.1", "known_error": "We have no test on the bands of thorium, whose masses depend strongly on the functional."}, "notes": ["The layers lie in the ab plane.", "A carrier's mass is the harmonic mean over directions.", "The distance to the next band is the least at one k-point, among the states within 0.1 eV of the edge.", "In reality an actinide's 5f bands are much changed by spin–orbit coupling and by correlation, which are left out, so the figures for any edge that is made of them are only a rough guide.", "Coordinates of k are in the reciprocal axes of the conventional cell.", "The remaining notes are on the crystal's structure and ground state.", "The gap in r²SCAN+rVV10 is typically 20 to 30% too narrow, by our tests."], "caution": "Some of these results are doubtful; see the notes after them.", "structure": {"cell": {"a": 5.464, "b": 4.161, "c": 9.08, "beta": 97.36}, "sites": [["Th", "2e", 0.2154, 0.25, 0.3388], ["S", "2e", 0.0204, 0.25, 0.8372], ["S", "2e", 0.6392, 0.25, 0.8446], ["S", "2e", 0.7369, 0.25, 0.442]], "relaxed_in": "r²SCAN+rVV10", "starting_structure": "a calculated one from the Alexandria database"}, "values": {"electron_mass_mₑ": 0.89, "electron_masses_by_direction_mₑ": {"at 3° from a": 0.33, "along b": 5.2, "at 3° from the normal to the ab plane": 6.7}, "electron_mass_within_layers_mₑ": 0.62, "electron_density_of_states_mass_mₑ": 2.0, "effective_density_of_conduction_states_at_300_K_per_cm3": 6.9e+19, "conduction_bottom_at": "zone-boundary point k = (0.5, 0, 0)", "distance_to_the_next_conduction_band_eV": 0.21, "hole_mass_mₑ": 1.6, "hole_masses_by_direction_mₑ": {"at 3° from a": 0.69, "along b": 2.8, "at 3° from the normal to the ab plane": 13}, "hole_mass_within_layers_mₑ": 1.1, "hole_density_of_states_mass_mₑ": 4.2, "effective_density_of_valence_states_at_300_K_per_cm3": 2.2e+20, "valence_top_at": "near k = (0, 0.14, 0)", "distance_to_the_next_valence_band_eV": 0.05}, "ground_state": {"method": "r²SCAN+rVV10", "program": "dft", "energy_above_hull_meV_per_atom": 42, "magnetic_order": "none"}, "notes_on_the_results": {"notes": ["HSE06 puts the conduction bottom at Γ, so the electrons' masses may differ from these."]}, "run_times": {"this_property": ["r²SCAN+rVV10 single point with band energies, 5 runs (8 atoms, 48 k-points): from 6 s (bands at 84 k-points) to 14 s (bands at 320 k-points) on 16 vCPUs (Intel Xeon), summing to 45 s.", "BoltzTraP2, band interpolation and Boltzmann transport (8 atoms, 6 bands, 604 irreducible k-points): 6 s on 4 vCPUs (Intel Xeon).", "Together these used 12 vCPU-minutes."]}}